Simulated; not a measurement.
{"formula": "MnVCl4", "space_group": "Imma", "property": "effective masses", "method": {"name": "r²SCAN+U without spin–orbit coupling or phonons, as the bare bands' conductivity masses, averaged over each edge's carriers at 300 K", "program": "The DFT code and BoltzTraP2 26.3.1"}, "notes": ["A carrier's mass is the harmonic mean over directions.", "The distance to the next band is the least at one k-point, among the states within 0.1 eV of the edge.", "The moments are held in their order, which a real crystal may have lost at 300 K. Another order, even of nearly the same energy, can halve or double a heavy mass.", "Values are capped at 50 mₑ. A heavier mass is only rough, and the interpolation's noise can make it far too light.", "These masses can depend strongly on the U, and with the same U two codes differed by a quarter in one of our tests. Real carriers in such a crystal may hop as small polarons, which are left out.", "The remaining notes are on the crystal's structure and ground state.", "In our tests on five chlorides and bromides, the gap in r²SCAN with a U was up to 1.5 eV too narrow.", "r²SCAN+U can choose the wrong magnetic order, or give one to a crystal that really has none."], "caution": "Some of these results are doubtful; see the notes after them.", "values": {"electron_mass_mₑ": 2.4, "electron_masses_by_direction_mₑ": {"along b": 0.9, "along a": 7.3, "along c": "over 50"}, "electron_density_of_states_mass_mₑ": 4.3, "effective_density_of_conduction_states_at_300_K_per_cm3": 2.2e+20, "distance_to_the_next_conduction_band_of_its_spin_eV": 0.12, "hole_mass_mₑ": 14, "hole_masses_by_direction_mₑ": {"along a": 8.5, "along b": 17, "along c": 30}, "hole_density_of_states_mass_mₑ": 19, "effective_density_of_valence_states_at_300_K_per_cm3": 2.1e+21, "distance_to_the_next_valence_band_of_its_spin_eV": 0.0}, "structure": {"cell": {"a": 7.232, "b": 7.42, "c": 10.395}, "sites": [["Mn", "4a", 0, 0, 0], ["V", "4c", 0.25, 0.25, 0.25], ["Cl", "8h", 0, 0.0157, 0.2451], ["Cl", "8i", 0.2416, 0.25, 0.0089]], "relaxed_in": "r²SCAN+U (U = 1.7 eV on Mn and 1 eV on V)", "starting_structure": "a calculated one from the Alexandria database"}, "ground_state": {"method": "r²SCAN+U", "program": "dft", "energy_above_hull_meV_per_atom": 1, "magnetic_order": "antiferromagnetic", "kind_of_order_is_decided_in_this_method": false}, "notes_on_the_results": {"notes": ["Electrons: 0.90 mₑ along b, 7.28 along a and over 49000 along c, with a harmonic mean of 2.40. Their density-of-states mass, with all bands and valleys, is 4.26 mₑ. At the edge's own wavevector, the next band of its spin lies 0.24 eV higher. Among the states within 0.1 eV of the edge, that vertical distance falls to about 0.12 eV.", "Two bands of one spin meet at the valence top, to within 5 meV.", "The magnetic cell is twice as large as the crystal's primitive cell. That folds the bands, so the next band can be the same one, brought from another wavevector.", "The remaining notes are on the crystal's structure and ground state.", "The magnetic order is undecided, since the lowest states are too close to rank with confidence.", "In its magnetic order, a distortion shifts atoms by up to 0.02 Å, which is averaged out in the structure that is given."], "on_the_method": {"known_error": "We have no test on magnets or on bands as narrow as its holes', whose masses depend strongly on the functional and the U, and whose real carriers often hop as small polarons."}}, "run_times": {"this_property": ["r²SCAN+U single point with band energies, 6 runs (24 atoms, 72 k-points, spin-polarised): from 23 s (bands at 1 k-point) to 6.0 min (bands at 320 k-points) on 16 vCPUs, summing to 15 min.", "BoltzTraP2, band interpolation and Boltzmann transport (24 atoms, 24 bands, 393 irreducible k-points): 4 s on 4 vCPUs (AMD EPYC).", "Together these used 4.0 vCPU-hours."]}}